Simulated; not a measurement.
{"formula": "HgSe", "space_group": "F-43m", "property": "plasma frequency and Fermi velocity", "method": {"name": "r²SCAN+rVV10", "program": "The DFT code and BoltzTraP2 26.3.1", "known_error": "In our tests on 28 metals, its plasma frequencies missed the measured ones by 13% in the median and were mostly too high, most of all in the magnets Fe and FeSn, at 1.7 and 2.6 times the measured."}, "notes": ["The remaining notes are on the crystal's structure and ground state.", "A real form can lie above another if it is made at high pressure or temperature. DFT can also misrank two forms, as r²SCAN puts rutile above anatase, and hcp Co above bcc."], "caution": "Some of these results are doubtful; see the notes after them.", "values": {"plasma_frequency_eV": null, "rms_fermi_velocity_1e5_m_per_s": null, "resistivity_times_mean_free_path_1e-16_ohm_m2": null}, "structure": {"cell": {"a": 6.144}, "sites": [["Hg", "4a", 0, 0, 0], ["Se", "4c", 0.25, 0.25, 0.25]], "relaxed_in": "r²SCAN+rVV10", "starting_structure": "a measured one from the Crystallography Open Database"}, "ground_state": {"method": "r²SCAN+rVV10", "program": "dft", "energy_above_hull_meV_per_atom": 24, "magnetic_order": "none"}, "notes_on_the_results": {"notes": ["BoltzTraP2 interpolated the bands from 286 irreducible k-points. The sums over the Fermi surface are at 300 K, without spin–orbit coupling. The plasma frequency is Drude's, unscreened. All electrons are taken to have one mean free path λ, which isn't calculated. Correlations that make electrons heavier are left out. The figures below failed a check, so they are only a guide, and aren't given as values.", "The plasma frequency is 0.21 eV in all directions. The root-mean-square velocity is 3.10 × 10⁵ m/s.", "The resistivity times λ is 4100 × 10⁻¹⁶ Ω m² in all directions. A product of over 999 isn't given as a value, since it is only rough, and the k-mesh's noise can make it far too low.", "With under 0.02 states per eV and atom at the Fermi level the sums are unsure, since the k-meshes may miss or misjudge such small pockets of carriers. The valence and conduction bands overlap by next to nothing, if at all, so the number of carriers depends strongly on the temperature.", "The remaining notes are on the crystal's structure and ground state.", "The crystal lies 24 meV per atom above another structure of this formula, one from the Materials Project in space group P3_221.", "The ground state's bands, in r²SCAN+rVV10, touch or overlap only slightly, and that functional can close a real gap."]}, "run_times": {"this_property": ["r²SCAN+rVV10 single point with band energies, 5 runs (2 atoms, 9×9×9 k-mesh): from 5 s (bands at 56 k-points) to 9 s (bands at 286 k-points) on 4 vCPUs (AMD EPYC), summing to 37 s.", "BoltzTraP2, band interpolation and Boltzmann transport, 3 runs (2 atoms, 3 bands): from 3 s (120 irreducible k-points) to 5 s (286 irreducible k-points) on 4 vCPUs (AMD EPYC), summing to 12 s.", "Together these used 3.3 vCPU-minutes."]}}